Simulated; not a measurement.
{"formula": "C12H12AgK5N2O22S4", "space_group": "P-1", "property": "refractive index and optical absorption", "method": {"name": "r²SCAN+rVV10 by independent particles, moved to HSE06's gap, without excitons, local fields, phonons or spin–orbit coupling", "program": "dft", "known_error": "In our tests on 54 crystals with direct gaps over 1.2 eV, it missed the refractive index measured below the gap by 3% on average, while Abbe numbers were about a quarter too high, and absorption near the edge was often only half the measured."}, "notes": ["Local fields, which are strong in a molecule or a molecular ion, would lower the index most along its bonds, and can halve the birefringence, though they hardly changed a carbonate's.", "The onsets share the error of HSE06's gap. In our tests on 80 compounds of Cu or Ag, HSE06 missed the measured gap by 0.35 eV on average, and was usually too narrow.", "Coordinates of k are in the reciprocal axes of the conventional cell.", "The remaining notes are on the crystal's structure and ground state.", "r²SCAN+rVV10 puts Cu's and Ag's filled d levels too high, so such a compound's gap is typically 0.8 to 1.5 eV too narrow, and can close."], "caution": "The crystal's structure or ground state is in some doubt; see the notes after the results.", "values": {"refractive_index_at_long_wavelengths": 1.77, "electronic_permittivity": 3.14, "refractive_index_at_589_nm": 1.87, "refractive_index_at_589_nm_by_polarisation": {"at 19° from a": 1.59, "at 30° from b": 1.91, "at 5° from c": 2.07}, "birefringence_at_long_wavelengths": 0.323, "birefringence_at_589_nm": 0.483, "abbe_number": 6.2, "onset_of_direct_absorption_at_1_per_μm_eV": 2.86, "onset_above_band_gap_eV": 0.0, "onset_of_direct_absorption_at_10_per_μm_eV": 2.87, "direct_absorption_at_589_nm_per_μm": 0, "efficiency_of_an_ideal_solar_cell_0.5_μm_thick_by_direct_absorption_percent": 5.2}, "structure": {"cell": {"a": 6.926, "b": 8.982, "c": 11.032, "alpha": 87.51, "beta": 84.58, "gamma": 77.68}, "sites": [["K", "1a", 0, 0, 0], ["K", "2i", 0.2406, -0.0082, 0.5296], ["K", "2i", 0.4131, 0.1178, 0.1944], ["Ag", "1c", 0, 0.5, 0], ["C", "2i", 0.2253, 0.5409, 0.598], ["C", "2i", 0.2182, 0.595, 0.7129], ["C", "2i", 0.3231, 0.3906, 0.5721], ["C", "2i", 0.312, 0.501, 0.805], ["C", "2i", 0.4054, 0.282, 0.6657], ["C", "2i", 0.3957, 0.3513, 0.7833], ["O", "2i", 0.0404, 0.1662, 0.3484], ["O", "2i", 0.0427, 0.2494, 0.1346], ["O", "2i", 0.0843, 0.808, 0.3645], ["O", "2i", 0.116, 0.593, 0.1596], ["O", "2i", 0.2158, 0.874, 0.7748], ["O", "2i", 0.2653, 0.4427, 0.3713], ["O", "2i", 0.3065, 0.8355, 0.1282], ["O", "2i", 0.3601, 0.1193, 0.9252], ["O", "2i", 0.4295, 0.2184, 0.4192], ["O", "2i", 0.4786, 0.1429, 0.651], ["O", "2i", 0.4625, 0.3327, 1.0111], ["N", "2i", 0.3388, 0.3485, 0.4488], ["H", "2i", 0.2057, 0.5106, 0.1981], ["H", "2i", 0.1706, 0.8392, 0.2981], ["H", "2i", 0.1577, 0.6136, 0.526], ["H", "2i", 0.0598, 0.7144, 0.335], ["H", "2i", 0.192, 0.6721, 0.1377], ["H", "2i", 0.3209, 0.5467, 0.8935], ["S", "2i", 0.0789, 0.7766, 0.7529], ["S", "2i", 0.4816, 0.2337, 0.9078]], "relaxed_in": "r²SCAN+rVV10", "starting_structure": "a measured one from the Crystallography Open Database"}, "ground_state": {"method": "r²SCAN+rVV10", "program": "dft", "energy_above_hull_meV_per_atom": 274, "magnetic_order": "none"}, "notes_on_the_results": {"notes": ["Every transition is moved up by 0.76 eV, which makes the least direct gap 2.86 eV, as in HSE06. That is also its band gap, to within 0.02 eV.", "The transition across r²SCAN+rVV10's least direct gap, at the zone-boundary point k = (0.5, 0, 0.5), is weak: its Kane energy 2|p|²/m is 0.29 eV, as a mean over polarisations. The first transition at that point whose mean Kane energy is 1 eV or more lies 2.36 eV higher. But absorption is strong just above that gap, so the transition across the least direct gap doesn't describe the edge.", "Some polarisation reaches 1 per μm at 2.86 eV, and each has done so by 3.96 eV. But they don't all reach it at once until 4.75 eV.", "Up to 10 eV, the mean ε₂, smoothed by 0.1 eV, has 6 peaks, of which the lowest in energy and the most prominent are 2.6 at 3.1 eV, 0.96 at 3.9 eV, 3.9 at 5.2 eV and 1.4 at 6.4 eV.", "Sunlight (AM1.5G) offers 2.7 mA/cm² above the band gap of 2.85 eV, of which a film 500 nm thick on a mirror, with no reflection at its front, absorbs 2.2. With only the radiative loss of a perfect absorber with that gap, a film's efficiency would be 5.2%.", "The remaining notes are on the crystal's structure and ground state.", "Its volume ends 8% smaller than in the measured structure from which it began."]}, "run_times": {"this_property": ["HSE06 single point with band energies (58 atoms, 18 k-points, bands at 7 k-points): 58 s on 32 vCPUs (AMD EPYC).", "r²SCAN+rVV10 single point with independent-particle optics (58 atoms, 24 k-points, 298 bands, k·p interpolation between the k-points): 61 s on 16 vCPUs (AMD EPYC).", "r²SCAN+rVV10 single point with independent-particle optics (58 atoms, 24 k-points, 1 k-point for the optics, 78 empty bands): 46 s on 16 vCPUs (AMD EPYC).", "Together these used 59 vCPU-minutes."]}}